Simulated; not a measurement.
{"property": "core-level binding energies and their shifts (XPS)", "surface": "Si₀.₅Ge₀.₅(100)-(2×1), with one Cl on each dimer atom", "species": "ZnEt2 (diethylzinc), after a reaction on the surface. It is split into C2H5ClZn (with Cl from the slab, bonded to the surface's Cl) and C2H5 (bonded to the surface's Ge). Within the adsorbate 1 Zn–C bond opened. Within the slab 1 Ge–Cl bond opened.", "structure_from": "r²SCAN+rVV10 in our DFT code relaxed it, after a search with a learned potential. That search was for the whole adsorbate and met this product on the way, so other products may lie lower, and the barrier to it wasn't calculated. In that functional it lies at -1.65 eV from the clean slab and the free adsorbate.", "series": ["Core levels of the products of the adsorption of ZnEt2 on Si₀.₅Ge₀.₅(100), changing how the surface is ended"], "slab": "The slab was cut from the bulk crystal, with 7 atomic layers and an H-capped back. The lowest 2 layers and their H are held. Here its cell has 28 Si, 28 Ge, 26 H, 8 Cl, Zn and 4 C in all, on 1.22 nm², which makes 0.82 of the added species per nm². The alloy is one random arrangement, with each layer half Ge and every dimer Si–Ge, whereas Ge gathers at a real face.", "definition": "A binding energy is the energy that takes one electron out of that atom's core shell, with the other electrons relaxed and the nuclei held, as in the main line of an X-ray photoelectron spectrum (XPS). It counts from the clean face's vacuum level, with the substrate's own lines held where they are on the clean face, as spectra are aligned in practice. A measured spectrum counts from the sample's Fermi level, and so lies several eV lower, so it's the distances between the lines here, the substrate's included, that compare with one. A shift is this line less the other, so that a positive one is a higher binding energy. Its initial-state part is the change in the depth of the shell's Kohn–Sham level without a hole, and its final-state part is the rest, which is negative where the hole is better screened. Satellites, multiplets and vibrations are left out.", "method": "Plane-wave PAW DFT in VASP 6.6.1, in r²SCAN, HSE06 and PBEsol, all on that one structure, with a cutoff of 450 eV, real-space projectors, Gaussian smearing of 0.05 eV, a shifted 2×2 mesh, and the Coulomb kernel cut off across the vacuum. The PAW files are Si_GW, Ge_d, H, Cl_GW, Zn and C. Each energy is the difference of two self-consistent total energies, with and without the hole (ΔSCF). The hole is spherical and has no spin, and the rest of the core is frozen. The runs have no spin. The electron leaves the slab. Our own classical correction turns the thin slab, with a hole in every cell, into a thick solid with one hole. It treats the hole as a charge in a layered dielectric (after Komsa and Pasquarello, Phys. Rev. Lett. 110, 095505, 2013), whose permittivity is the slab's own answer to a field in r²SCAN. With a hole the bands' fillings are held, with few or no empty bands, so VASP's warnings of too few bands and of their order are expected. The energy is minimised until a step gains under 3 meV, or for at most 16 steps (twice, if those still gain over 30), in PBEsol from the ground state's orbitals, and then in each other functional from the last one's. That aims at the state which grows out of the ground state, though where the hole pulls an empty level down, electrons can drift into it. Ge's 3d shell is in the valence, so a hole in its 3p shell stands in for one in 3d. HSE06 took one point of that mesh, plus r²SCAN's change from there to the whole mesh. Charges are Bader's, from critic2, and count the hole's own. They're only a rough guide to a shift, since a hole makes its atom's basin swell, and the border between two atoms of one element moves easily. So a species' gain of Bader electrons overstates what the hole draws from the slab, most of all where its atom is bonded to the surface. A bond here is a distance within about 0.4 Å of the sum of two covalent radii.", "scale": "The calculation gives only differences, so each functional is made to match one measured line of each element, which no shift depends on: Zn 2p3/2 at 1021.8 eV from the Fermi level in zinc (as given by the X-Ray Data Booklet), with HSE06 made to match r²SCAN on ZnMe2 gas instead; C 1s at 290.84 eV in CH4 gas (as given by Wang and Chong, 2025); Ge 3d5/2 at 36.85 eV in GeH4 gas (our estimate from the unresolved doublet's 36.9 eV in Perry and Jolly, 1973, on a later calibration); Cl 2p3/2 at 207.39 eV in HCl gas (as given by Beach, 1985); Si 2p3/2 at 107.1 eV in SiH4 gas (our estimate from the 107.3 eV that Ozaki et al., 2016 give for Si 2p, which we take for the doublet's centre). ", "known_errors": "Our lab check was on bare and ended faces of Si, Ge, diamond and SiC, small organic molecules on Si and Ge, and bare III–V faces. r²SCAN missed 31 measured shifts between two lines of one element in one sample by 0.12 eV on average, or 25% of their mean size (HSE06 by 0.12 eV and PBEsol by 0.14 eV), and by 0.6 at most, and had the right sign in 24 of the 25 of 0.2 eV or more. It missed 6 distances between lines of unlike elements by 0.17 eV on average, or 0.06% (HSE06 by 0.16 eV and PBEsol by 0.24 eV), and by 0.3 at most. In a change of those from one species or surface to another it missed by 0.23 eV, or 25% of the changes' mean size. That met our own marks. It had no case like this one, with such a species on this sort of substrate, so these values' errors may be larger. The scale of Zn is set in a metallic crystal, and carries over to other materials less well. On such scales r²SCAN's binding energies of gases were off from measurements by -0.1 to +0.1 eV for Sn, -1.2 to -0.3 eV for Ti, -1.1 to -0.3 eV for Cr, +0.3 to +0.4 eV for Fe and +0.2 to +0.9 eV for Co (at most 0.3%), and no other element was tested. A distance between such a line and another element's has that error too, and shifts between like compounds should be surer. On the molecules by which we chose the PAW files, r²SCAN's shifts differed on average from those of all-electron PySCF, whose whole core relaxes, by 0.14 eV for Zn (6%; 3 molecules; 0.29 eV in the final-state part alone), 0.05 eV for C (1%; 10 molecules; 0.03 eV in the final-state part alone), 0.04 eV for Ge (1%; 5 molecules; 0.10 eV in the final-state part alone), 0.09 eV for Cl (3%; 7 molecules; 0.03 eV in the final-state part alone) and 0.18 eV for Si (7%; 6 molecules; 0.11 eV in the final-state part alone). In tests on a few insulators and semiconductors, a line moved by 0.03 eV on average and 0.16 at most with the holes twice as far apart, at the same coverage (21 holes, in PBEsol); by 0.03 eV on average and 0.10 at most with a thicker slab (9 holes, in PBEsol); by 0.01 eV on average and 0.08 at most with a finer k-mesh (15 holes, in PBEsol); by 0.03 eV on average and 0.13 at most with a cutoff of 600 eV and exact projectors (9 holes, in r²SCAN). Between our thin slabs of one compound, the distance of the substrate's own lines from each other varies by up to about 0.4 eV (0.7 in SrTiO₃). No shift of a surface species from a free molecule was checked against measurements, and such a one also has the error of the face's vacuum level. The lines are for this coverage, and include the field of the species in the other cells. In three PBEsol tests outside metals, a quarter of the coverage moved a line by 0.14 to 0.37 eV, or 14 to 27% of the species' change to the vacuum level. A line also depends on its structure: bonds 0.02 Å shorter moved one molecule's Hf 4f by 0.22 eV.", "substrate": {"about": "Its own lines are of a hole on one atom near the clean slab's middle, which is only 6 Å under its outermost atoms, moved by their initial-state shifts to the mean of that element's atoms there.", "binding_energy_eV": {"Si 2p3/2": {"r²SCAN": 105.31, "HSE06": 105.43, "PBEsol": 105.36}, "Ge 3d5/2": {"r²SCAN": 34.98, "HSE06": 35.11, "PBEsol": 34.96}}, "standard_deviation_of_those_atoms'_levels_in_r²SCAN_eV": {"Si": 0.14, "Ge": 0.1}, "electronic_permittivity_in_the_slab's_middle_in_r²SCAN": 12.6, "change_of_the_vacuum_level_from_the_clean_face's_in_r²SCAN_eV": -0.65}, "lines": [{"line": "Zn 2p3/2", "atom": "Zn1", "which_is": "Zn in C2H5Zn, bonded to C, and to 2 Cl of the surface", "atoms_like_it_with_itself": 1, "bond_lengths_ang": {"C": [1.93], "surface Cl": [2.17, 2.62]}, "height_over_the_clean_face's_outermost_heavy_atom_ang": 1.0, "binding_energy_eV": {"r²SCAN": 1027.99, "HSE06": 1028.03, "PBEsol": 1027.81}, "shifts": [{"from": "free ZnEt2's Zn bonded to 2 C", "eV": {"r²SCAN": -0.43, "HSE06": -0.37, "PBEsol": -0.55}, "initial-state_part_in_r²SCAN_eV": 1.1, "final-state_part_in_r²SCAN_eV": -1.53}], "in_r²SCAN": {"bader_charge_without_and_with_the_hole_e": [0.92, 1.44], "species'_gain_of_bader_electrons_with_the_hole": 0.28, "correction_for_the_hole's_images_already_included_eV": 2.97}}, {"line": "C 1s", "atom": "C2", "which_is": "C in C2H5, bonded to 2 H and C, and to Ge of the surface", "atoms_like_it_with_itself": 1, "bond_lengths_ang": {"H": [1.09, 1.09], "C": [1.52], "surface Ge": [1.98]}, "height_over_the_clean_face's_outermost_heavy_atom_ang": 0.0, "binding_energy_eV": {"r²SCAN": 289.48, "HSE06": 289.54, "PBEsol": 289.49}, "shifts": [{"from": "free ZnEt2's C bonded to 2 H, C and Zn", "eV": {"r²SCAN": 0.02, "HSE06": 0.07, "PBEsol": -0.13}, "initial-state_part_in_r²SCAN_eV": 2.03, "final-state_part_in_r²SCAN_eV": -2.01}], "in_r²SCAN": {"bader_charge_without_and_with_the_hole_e": [-0.38, -1.18], "species'_gain_of_bader_electrons_with_the_hole": 0.49, "correction_for_the_hole's_images_already_included_eV": 2.72}}, {"line": "C 1s", "atom": "C3", "which_is": "C in C2H5Zn, bonded to 2 H, C and Zn", "atoms_like_it_with_itself": 1, "bond_lengths_ang": {"H": [1.09, 1.09], "C": [1.53], "Zn": [1.93]}, "height_over_the_clean_face's_outermost_heavy_atom_ang": 2.8, "binding_energy_eV": {"r²SCAN": 289.27, "HSE06": 289.26, "PBEsol": 289.39}, "shifts": [{"from": "free ZnEt2's C bonded to 2 H, C and Zn", "eV": {"r²SCAN": -0.19, "HSE06": -0.21, "PBEsol": -0.22}, "initial-state_part_in_r²SCAN_eV": 1.19, "final-state_part_in_r²SCAN_eV": -1.38}], "in_r²SCAN": {"bader_charge_without_and_with_the_hole_e": [-0.35, -1.14], "species'_gain_of_bader_electrons_with_the_hole": 0.23, "correction_for_the_hole's_images_already_included_eV": 3.28}}, {"line": "C 1s", "atom": "C4", "which_is": "C in C2H5, bonded to 3 H and C", "atoms_like_it_with_itself": 1, "bond_lengths_ang": {"H": [1.09, 1.09, 1.09], "C": [1.52]}, "height_over_the_clean_face's_outermost_heavy_atom_ang": 0.9, "binding_energy_eV": {"r²SCAN": 289.79, "HSE06": 289.81, "PBEsol": 289.72}, "shifts": [{"from": "free ZnEt2's C bonded to 3 H and C", "eV": {"r²SCAN": -0.58, "HSE06": -0.56, "PBEsol": -0.68}, "initial-state_part_in_r²SCAN_eV": 1.09, "final-state_part_in_r²SCAN_eV": -1.67}], "in_r²SCAN": {"bader_charge_without_and_with_the_hole_e": [-0.02, -1.13], "species'_gain_of_bader_electrons_with_the_hole": 0.26, "correction_for_the_hole's_images_already_included_eV": 2.91}}, {"line": "C 1s", "atom": "C5", "which_is": "C in C2H5Zn, bonded to 3 H and C", "atoms_like_it_with_itself": 1, "bond_lengths_ang": {"H": [1.09, 1.09, 1.09], "C": [1.53]}, "height_over_the_clean_face's_outermost_heavy_atom_ang": 2.9, "binding_energy_eV": {"r²SCAN": 289.93, "HSE06": 289.92, "PBEsol": 289.92}, "shifts": [{"from": "free ZnEt2's C bonded to 3 H and C", "eV": {"r²SCAN": -0.44, "HSE06": -0.45, "PBEsol": -0.49}, "initial-state_part_in_r²SCAN_eV": 0.78, "final-state_part_in_r²SCAN_eV": -1.22}], "in_r²SCAN": {"bader_charge_without_and_with_the_hole_e": [0.01, -1.11], "species'_gain_of_bader_electrons_with_the_hole": 0.15, "correction_for_the_hole's_images_already_included_eV": 3.37}}, {"line": "Ge 3d5/2", "atom": "Ge6", "which_is": "surface Ge bonded to 2 Si and Ge, and to C of the species", "atoms_like_it_with_itself": 1, "bond_lengths_ang": {"Si": [2.43, 2.45], "Ge": [2.46], "species C": [1.98]}, "height_over_the_clean_face's_outermost_heavy_atom_ang": -1.9, "binding_energy_eV": {"r²SCAN": 34.97, "HSE06": 35.11, "PBEsol": 34.95}, "shifts": [{"from": "the substrate's own line", "eV": {"r²SCAN": -0.01, "HSE06": 0.0, "PBEsol": -0.01}, "initial-state_part_in_r²SCAN_eV": -0.17, "final-state_part_in_r²SCAN_eV": 0.16}], "in_r²SCAN": {"bader_charge_without_and_with_the_hole_e": [0.3, -0.26], "correction_for_the_hole's_images_already_included_eV": 2.54}}, {"line": "Cl 2p3/2", "atom": "Cl7", "which_is": "surface Cl bonded to Ge, and to Zn of the species", "atoms_like_it_with_itself": 1, "bond_lengths_ang": {"Ge": [2.23], "species Zn": [2.62]}, "height_over_the_clean_face's_outermost_heavy_atom_ang": 0.1, "binding_energy_eV": {"r²SCAN": 204.69, "HSE06": 204.71, "PBEsol": 204.6}, "in_r²SCAN": {"bader_charge_without_and_with_the_hole_e": [-0.55, 0.04], "correction_for_the_hole's_images_already_included_eV": 2.72}}, {"line": "Cl 2p3/2", "atom": "Cl8", "which_is": "surface Cl bonded to Zn of the species", "atoms_like_it_with_itself": 1, "bond_lengths_ang": {"species Zn": [2.17]}, "height_over_the_clean_face's_outermost_heavy_atom_ang": -0.8, "binding_energy_eV": {"r²SCAN": 203.97, "HSE06": 203.99, "PBEsol": 203.97}, "in_r²SCAN": {"bader_charge_without_and_with_the_hole_e": [-0.65, 0.0], "correction_for_the_hole's_images_already_included_eV": 2.74}}], "agreement_of_the_functionals": {"shifts_whose_sign_they_agree_on": 4, "shifts_whose_sign_they_disagree_on": 0, "other_shifts_within_0.1_eV_of_zero_in_one_or_more": 2, "their_mean_span": "0.10 eV, or 36% of the shifts' mean size"}, "clean_face's_top_atoms'_binding_energies_in_r²SCAN_eV": ["Cl bonded to Ge, 0.1 Å deep: 204.16", "Ge bonded to Cl, 2 Ge and Si, 2.0 Å deep: 35.53", "Cl bonded to Si, 0.1 Å deep: 204.76", "Ge bonded to Cl, 2 Si and Ge, 2.1 Å deep: 35.53", "Ge bonded to Cl and 3 Si, 2.1 Å deep: 35.52"], "structure": {"about": "In Å, with z along the outward normal. The atoms with lines are numbered, and the rest of the species and the slab's nearest atoms follow.", "cell_ang": [[11.067, 0.0, 0.0], [0.0, 11.067, 0.0], [0.0, 0.0, 26.0]], "atoms": ["Zn1 0.00 0.00 0.00", "C2 0.75 -4.23 -0.98", "C3 -0.52 0.38 1.82", "C4 1.86 -3.70 -0.08", "C5 -1.58 1.48 1.90", "Ge6 1.23 -4.32 -2.90", "Cl7 0.61 2.37 -0.94", "Cl8 0.66 -0.96 -1.83", "H -2.49 1.20 1.37", "H -1.86 1.67 2.94", "H -1.23 2.42 1.48", "H -0.88 -0.55 2.27", "H 0.38 0.66 2.37", "H 2.79 -4.27 -0.19", "H 2.08 -2.66 -0.29", "H 1.55 -3.78 0.96", "H 0.50 -5.27 -0.74", "H -0.16 -3.64 -0.91", "Ge 0.16 2.51 -3.13", "Si -0.55 -5.11 -4.34", "Si 2.99 -6.02 -3.10", "Ge 2.18 -2.40 -4.12", "Cl 3.59 -6.71 -1.25", "Cl 3.96 -0.76 -1.08", "Cl -2.58 -0.82 -1.00", "Cl -2.15 -6.34 -1.25", "Ge -0.75 0.50 -4.17", "Cl 6.27 -9.07 -1.11", "Si -2.66 -0.37 -3.03", "Si -1.60 -6.85 -3.17", "Cl -4.85 -3.71 -1.04"]}, "run_times": ["the ground state of a slab in VASP, in PBEsol and then r²SCAN, with its answer to a field (95 atoms): 1,091 s on 16 vCPUs (Intel Xeon).", "the ground state of a slab in VASP, in PBEsol and then r²SCAN and then HSE06 (95 atoms): 1,646 s on 16 vCPUs (Intel Xeon).", "a core hole of a slab in VASP, in PBEsol and then r²SCAN, 8 runs (95 atoms): 403 to 652 s each on 16 vCPUs (AMD EPYC, Intel Xeon).", "a core hole of a slab in VASP, in PBEsol and then r²SCAN and then HSE06, 8 runs (95 atoms): 842 to 1,626 s each on 16 vCPUs (AMD EPYC, Intel Xeon)."]}